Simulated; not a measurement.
{"formula": "TlIO4", "space_group": "I4_1/a", "property": "electric field gradients and quadrupole couplings", "method": {"name": "r²SCAN", "program": "dft", "known_error": "In our tests on 74 crystals, 83 quadrupole couplings of various elements lay typically 10% from the measured ones, and within 25% four times in five, though small ones can be far off."}, "notes": ["The gradients are for atoms at rest. Vzz is the tensor's principal value of largest size. A coupling is the size of eQVzz/h, for the isotope's tabulated quadrupole moment Q (Stone, IAEA, INDC(NDS)-0833, 2021).", "Spin–orbit coupling is left out, which can move the gradients at and beside Tl and I. In our tests it moved some heavy elements' by next to nothing, and Bi's in Bi₂Se₃ by over half.", "We haven't compared a gradient at Tl with measurement, so the known error doesn't cover it.", "The remaining notes are on the crystal's structure and ground state.", "The gap in r²SCAN is typically 20 to 30% too narrow, by our tests."], "structure": {"origin_choice": 2, "cell": {"a": 5.906, "c": 12.682}, "sites": [["Tl", "4a", 0, 0.25, 0.125], ["I", "4b", 0, 0.25, 0.625], ["O", "16f", 0.1291, 0.0372, 0.7043]], "relaxed_in": "r²SCAN", "starting_structure": "a calculated one from the Materials Project"}, "values": {"sites": {"Tl": {"Vzz_1e21_V_per_m2": -0.82, "asymmetry": 0.0}, "I": {"Vzz_1e21_V_per_m2": 0.24, "asymmetry": 0.0, "Vzz_axis": "along c", "isotope": "127I", "quadrupole_coupling_size_MHz": 3.97, "highest_NQR_line_MHz": 1.19}, "O": {"Vzz_1e21_V_per_m2": 18.7, "asymmetry": 0.05, "isotope": "17O", "quadrupole_coupling_size_MHz": 11.6, "highest_NQR_line_MHz": 3.48}}}, "ground_state": {"method": "r²SCAN", "program": "dft", "energy_above_hull_meV_per_atom": 140, "magnetic_order": "none"}, "notes_on_the_results": {"notes": ["By Löwdin's projections, I's p orbital along the axis of Vzz holds 0.86 electrons, and the two across it 0.85 each on average. These counts move charge from anions to cations, so they compare only between sites with like neighbours, and to about 0.03 electron. In our tests an imbalance of under 0.2 electron followed the gradient poorly."]}, "run_times": {"this_property": ["r²SCAN single point with electric field gradients (12 atoms, 200 k-points): 21 s on 4 vCPUs (AMD EPYC).", "r²SCAN single point (12 atoms, 200 k-points): 81 s on 4 vCPUs (Intel Xeon).", "Together these used 6.8 vCPU-minutes."]}}